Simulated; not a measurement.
{"formula": "Pd5PbP", "space_group": "P4/mmm", "property": "electric field gradients and quadrupole couplings", "method": {"name": "r²SCAN", "program": "dft", "known_error": "In our tests on 74 crystals, 83 quadrupole couplings of various elements lay typically 10% from the measured ones, and within 25% four times in five, though small ones can be far off."}, "notes": ["The gradients are for atoms at rest. Vzz is the tensor's principal value of largest size. A site's number counts its element's sites in the structure's order.", "Spin–orbit coupling is left out, which can move the gradients at and beside Pb. In our tests it moved some heavy elements' by next to nothing, and Bi's in Bi₂Se₃ by over half.", "We haven't compared a gradient at Pb with measurement, so the known error doesn't cover it."], "caution": "Some of these results are doubtful; see the notes after them.", "structure": {"cell": {"a": 3.974, "c": 7.144}, "sites": [["Pd", "1a", 0, 0, 0], ["Pd", "4i", 0, 0.5, 0.3054], ["Pb", "1c", 0.5, 0.5, 0], ["P", "1b", 0, 0, 0.5]], "relaxed_in": "r²SCAN", "starting_structure": "a calculated one, made by putting other elements into a structure from the Materials Project or the Crystallography Open Database and relaxing it with the learned potential PET-OMat"}, "values": {"sites": {"Pd1": {"Vzz_1e21_V_per_m2": null}, "Pd2": {"Vzz_1e21_V_per_m2": null}, "Pb": {"Vzz_1e21_V_per_m2": 10.6, "asymmetry": 0.0}, "P": {"Vzz_1e21_V_per_m2": 0.45, "asymmetry": 0.0, "Vzz_axis": "along c"}}}, "ground_state": {"method": "r²SCAN", "program": "dft", "energy_above_hull_meV_per_atom": 0, "magnetic_order": "none"}, "notes_on_the_results": {"notes": ["In 10²¹ V/m², Vzz comes out as −5.29 (asymmetry 0.00) at Pd1 and +1.8 (asymmetry 0.72) at Pd2. That isn't given as a value, since it's what is left of large parts that cancel, on which our codes have disagreed.", "By Löwdin's projections, P's p orbital along the axis of Vzz holds 1.19 electrons, and the two across it 1.19 each on average. These counts move charge from anions to cations, so they compare only between sites with like neighbours, and to about 0.03 electron. In our tests an imbalance of under 0.2 electron followed the gradient poorly.", "At Pb, a coarser mesh of k-points may change the gradient by up to a quarter, or by 0.04 × 10²¹ V/m² where it is small."]}, "run_times": {"this_property": ["r²SCAN single point with electric field gradients (7 atoms, 3,468 k-points): 17 s on 16 vCPUs (Intel Xeon).", "r²SCAN single point with electric field gradients (7 atoms, 1,536 k-points): 21 s on 4 vCPUs (Intel Xeon).", "r²SCAN single point (7 atoms, 810 k-points): 25 s on 4 vCPUs (Intel Xeon).", "Together these used 7.6 vCPU-minutes."]}}